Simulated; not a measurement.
{"formula": "CsTl2MoCl8", "space_group": "P2/m", "property": "electric field gradients and quadrupole couplings", "method": {"name": "r²SCAN+U+rVV10 (U = 2.7 eV on Mo)", "program": "dft", "known_error": "In our tests on 74 crystals, none a known magnet or with a U, 83 quadrupole couplings lay typically 10% from the measured ones, but small ones can be far off, and in four salts with nearly degenerate d orbitals Fe's Mössbauer splittings were mostly 1.6 to 3 times too large."}, "notes": ["The gradients are for atoms at rest. Vzz is the tensor's principal value of largest size. A coupling is the size of eQVzz/h, for the isotope's tabulated quadrupole moment Q (Stone, IAEA, INDC(NDS)-0833, 2021). A site's number counts its element's sites in the structure's order.", "Spin–orbit coupling is left out, which can move the gradients at and beside Tl. In our tests it moved some heavy elements' by next to nothing, and Bi's in Bi₂Se₃ by over half.", "We haven't compared a gradient at Tl with measurement, so the known error doesn't cover it.", "The gradients are those of the magnetic state, whose order, uneven filling of the orbitals or slight distortion can give a site a gradient or an asymmetry that the structure's symmetry forbids. Where it makes a site's atoms differ, the largest is given. An NQR line leaves out the hyperfine field of that order, which would split it.", "The remaining notes are on the crystal's structure and ground state.", "r²SCAN+U+rVV10 can choose the wrong magnetic order, or give one to a crystal that really has none."], "caution": "Some of these results are doubtful; see the notes after them.", "values": {"sites": {"Cs": {"Vzz_1e21_V_per_m2": 4.55, "asymmetry": 0.81, "isotope": "133Cs", "quadrupole_coupling_size_MHz": 0.378, "highest_NQR_line_MHz": 0.075}, "Tl": {"Vzz_1e21_V_per_m2": 10.3, "asymmetry": 0.65}, "Mo": {"Vzz_1e21_V_per_m2": 2.59, "asymmetry": 0.21, "isotope": "95Mo", "quadrupole_coupling_size_MHz": 1.38, "highest_NQR_line_MHz": 0.41}, "Cl1": {"Vzz_1e21_V_per_m2": 14.3, "asymmetry": 0.19, "Vzz_axis": "along b", "isotope": "35Cl", "quadrupole_coupling_size_MHz": 28.3, "highest_NQR_line_MHz": 14.2}, "Cl2": {"Vzz_1e21_V_per_m2": -6.65, "asymmetry": 0.92, "Vzz_axis": "at 78° to its shortest bond (to Mo)", "isotope": "35Cl", "quadrupole_coupling_size_MHz": 13.1, "highest_NQR_line_MHz": 7.43}, "Cl3": {"Vzz_1e21_V_per_m2": -10.6, "asymmetry": 0.66, "Vzz_axis": "at 90° to its shortest bond (to Mo)", "isotope": "35Cl", "quadrupole_coupling_size_MHz": 20.9, "highest_NQR_line_MHz": 11.2}}}, "structure": {"cell": {"a": 5.915, "b": 9.195, "c": 7.058, "beta": 116.31}, "sites": [["Cs", "1a", 0, 0, 0], ["Tl", "2l", 0.5, 0.2489, 0.5], ["Mo", "1b", 0, 0.5, 0], ["Cl", "2m", 0.3642, 0, 0.6673], ["Cl", "2n", 0.4525, 0.5, 0.2156], ["Cl", "4o", 0.0253, 0.3138, 0.7636]], "relaxed_in": "r²SCAN+U+rVV10 (U = 2.7 eV on Mo)", "starting_structure": "a calculated one from the Alexandria database"}, "ground_state": {"method": "r²SCAN+U+rVV10", "program": "dft", "energy_above_hull_meV_per_atom": 114, "magnetic_order": "antiferromagnetic"}, "notes_on_the_results": {"notes": ["By Löwdin's projections, Cl1's p orbital along the axis of Vzz holds 1.64 electrons, and the two across it 1.87 each on average; Cl2's p orbital along the axis of Vzz holds 1.85 electrons, and the two across it 1.74 each on average; Cl3's p orbital along the axis of Vzz holds 1.90 electrons, and the two across it 1.73 each on average. These counts move charge from anions to cations, so they compare only between sites with like neighbours, and to about 0.03 electron. In our tests such counts followed large changes of a gradient, but not always those of about 10%.", "Where the asymmetry is near 1, Vzz's sign and axis say little.", "The remaining notes are on the crystal's structure and ground state.", "The electrons with a U may settle in several states, and this is the lowest that a search found in this cell.", "The gap in r²SCAN+U+rVV10 may be too narrow, but a U on Mo or W can also open a gap in a crystal that is really a metal."]}, "run_times": {"this_property": ["r²SCAN+U+rVV10 single point with electric field gradients (24 atoms, 60 k-points, spin-polarised): 40 s on 16 vCPUs (Intel Xeon).", "r²SCAN+U+rVV10 single point (24 atoms, 60 k-points, spin-polarised): 2.1 min on 16 vCPUs (Intel Xeon).", "Together these used 44 vCPU-minutes."]}}